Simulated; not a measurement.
{"formula": "TlCoF5", "space_group": "C2/c", "property": "refractive index and optical absorption", "method": {"name": "r²SCAN+U by independent particles, moved to HSE06's gap, without excitons, local fields, phonons or spin–orbit coupling", "program": "dft", "known_error": "We have no test on magnets, and in our tests on 54 other crystals with direct gaps over 1.2 eV, it missed the refractive index measured below the gap by 3% on average."}, "notes": ["In a magnet one shift for all transitions is crude, and those within an ion's own shell, which colour many such crystals, are missing. If p, d or f levels of Tl form a band edge, spin–orbit coupling mixes them, which can brighten a weak or forbidden transition, though not one that parity forbids, and can shrink the spread between polarisations.", "The onsets share the error of HSE06's gap. In our tests on 44 magnetic insulators of 3d metals, HSE06 missed the measured gap, mostly an edge of absorption, by 0.7 eV on average, and was usually too wide.", "The remaining notes are on the crystal's structure and ground state.", "In our tests on five chlorides and bromides, the gap in r²SCAN with a U was up to 1.5 eV too narrow. We have tested no fluoride, whose gap may be several eV too narrow.", "r²SCAN+U can choose the wrong magnetic order, or give one to a crystal that really has none."], "caution": "Some of these results are doubtful; see the notes after them.", "structure": {"cell": {"a": 8.924, "b": 6.604, "c": 7.523, "beta": 114.23}, "sites": [["Tl", "4e", 0, 0.4485, 0.25], ["Co", "4a", 0, 0, 0], ["F", "4e", 0, 0.1048, 0.25], ["F", "8f", 0.018, 0.3069, 0.9675], ["F", "8f", 0.2437, 0.0401, 0.6311]], "relaxed_in": "r²SCAN+U (U = 2.3 eV on Co)", "starting_structure": "a calculated one from the Alexandria database"}, "values": {"refractive_index_at_long_wavelengths": 1.66, "electronic_permittivity": 2.77, "refractive_index_at_589_nm": 1.73, "refractive_index_at_589_nm_by_polarisation": {"along c": 1.65, "along b": 1.69, "perpendicular to the bc plane": 1.85}, "birefringence_at_long_wavelengths": 0.13, "birefringence_at_589_nm": 0.195, "abbe_number": null, "onset_of_direct_absorption_at_1_per_μm_eV": 2.69, "onset_above_band_gap_eV": 0.68, "onset_of_direct_absorption_at_10_per_μm_eV": 3.87, "direct_absorption_at_589_nm_per_μm": 0.025, "efficiency_of_an_ideal_solar_cell_0.5_μm_thick_by_direct_absorption_percent": 9.3}, "ground_state": {"method": "r²SCAN+U", "program": "dft", "energy_above_hull_meV_per_atom": 25, "magnetic_order": "antiferromagnetic"}, "notes_on_the_results": {"notes": ["Every transition is moved up by 0.79 eV, which makes the least direct gap 2.02 eV, as in HSE06. That is also its band gap.", "The transition across r²SCAN+U's least direct gap is forbidden or nearly so: its Kane energy 2|p|²/m is under 0.01 eV. The first transition at that point whose mean Kane energy is 1 eV or more lies 2.74 eV higher.", "Direct absorption that is under 1 per μm, but can still matter in a thick piece, begins at the least direct gap of 2.02 eV.", "Some polarisation reaches 1 per μm at 2.41 eV, and at 2.99 eV all of them do, a spread of 0.58 eV. The first polarisation lies perpendicular to the bc plane and the last along c, 86° apart.", "Up to 9 eV, the mean ε₂, smoothed by 0.1 eV, has peaks of 1.6 at 4.1 eV, 1.2 at 5.0 eV, 1.2 at 7.0 eV and 2.0 at 8.8 eV.", "Light of 589 nm lies above the direct gap, so the index there is the real part of a complex one, which we haven't tested and which can change fast with the wavelength. The mean index rises by 0.0629 from 656 to 486 nm, for an Abbe number of 11.6, which doesn't count, since the crystal absorbs at or near those wavelengths.", "Sunlight (AM1.5G) offers 14.2 mA/cm² above the band gap of 2.02 eV, of which a film 500 nm thick on a mirror, with no reflection at its front, absorbs 5.9. With only the radiative loss of a perfect absorber with that gap, a film's efficiency would be 9.3%."]}, "run_times": {"this_property": ["HSE06 single point with band energies (28 atoms, 24 k-points, bands at 4 k-points, spin-polarised): 3.0 min on 16 vCPUs (Intel Xeon).", "r²SCAN+U single point with independent-particle optics (28 atoms, 96 k-points, 236 bands, k·p interpolation between the k-points, spin-polarised): 1.8 min on 16 vCPUs (Intel Xeon).", "r²SCAN+U single point with independent-particle optics (28 atoms, 96 k-points, 1 k-point for the optics, 57 empty bands, spin-polarised): 2.0 min on 16 vCPUs (Intel Xeon).", "Together these used 1.8 vCPU-hours."]}}